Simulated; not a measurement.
{"formula": "SnSe", "space_group": "P6_3/mmc", "property": "relaxed structure and formation energy", "method": {"name": "r²SCAN+rVV10", "program": "our DFT code"}, "notes": ["A learned potential took the relaxation's first steps, and DFT finished it. No distortion of lower symmetry was looked for, except any that an order of spins or orbitals brings, so the crystal may be unstable against one.", "The values with spin–orbit coupling rest on a further run, with no atom moved. All the others leave it out. In our tests on six compounds, our DFT code and VASP differed by 0.01 eV per atom on average in the coupling's effect on the formation energy.", "The hull is built from a list of measured and predicted phases of these elements, in the same method. Most of those were relaxed by a learned potential and then loosely by DFT, which in a few left the potential's cell as it was.", "The states at the Fermi level are averaged over about 0.1 eV.", "The formation energy is relative to grey Sn and trigonal Se."], "structure": {"cell": {"a": 4.082, "c": 7.519}, "sites": [["Sn", "2a", 0, 0, 0], ["Se", "2c", "1/3", "2/3", 0.25]], "relaxed_in": "r²SCAN+rVV10", "before_relaxation": {"source": "a calculated one from the Alexandria database", "space_group": "P6_3/mmc", "cell": {"a": 4.168, "c": 7.495}, "sites": [["Sn", "2a", 0, 0, 0], ["Se", "2c", "1/3", "2/3", 0.25]]}}, "values": {"formation_energy_eV_per_atom": -0.362, "energy_above_hull_meV_per_atom": 117, "cohesive_energy_eV_per_atom": 3.45, "band_gap_eV": 0.0, "states_at_fermi_level_per_eV_per_atom": 0.17, "unenhanced_sommerfeld_coefficient_mJ_per_K2_per_mol_of_atoms": 0.41, "density_g_per_cm3": 6.05, "volume_Å3_per_atom": 27.13, "magnetic_order": "none", "formation_energy_with_spin_orbit_eV_per_atom": -0.351, "band_gap_with_spin_orbit_eV": 0.0, "states_at_fermi_level_with_spin_orbit_per_eV_per_atom": 0.17, "dimensions_of_bonding": 3, "is_polar": false, "nearest_neighbours_Å": {"Sn–Se": 3.01}, "neighbours": {"Sn": "6 Se at 3.01 Å [SnSe₆ octahedron, angles 85 to 95°]", "Se": "6 Sn at 3.01 Å"}, "shortest_distances_of_other_pairs_Å": {"Sn–Sn": 3.76}, "lowest_mixture_of_other_formulas": [{"formula": "Sn5Se6", "space_group": "C2/m", "share_of_atoms": 0.917, "formation_energy_eV_per_atom": -0.422, "structure_is_from": "Alexandria"}, {"formula": "Sn", "share_of_atoms": 0.083}], "energy_above_that_mixture_meV_per_atom": 26}, "measured": ["Measured on SnSe (orthorhombic GeS type, Pnma): band gap 0.9 eV.", "Measured on SnSe (orthorhombic distorted rocksalt): band gap 0.9 eV.", "Measured on SnSe (orthorhombic, Pnma): band gap 0.9 eV.", "Measured on SnSe (Pnma): cohesive energy 619 kJ/mol (heats of formation).", "Measured on SnSe (Pnma): cohesive energy 3.21 eV per atom (heats of formation).", "Measured on SnSe (Pnma): density 6.2 g/cm³.", "Measured on SnSe (Pnma): density 6.13 g/cm³.", "Measured on SnSe (orthorhombic, Pnma): density 6.179 g/cm³ (300 K).", "Measured on SnSe (SOL-B): formation enthalpy -22.6 kcal/mol, or -0.49 eV/atom (298 K).", "Measured on SnSe (SOL-B): formation enthalpy -22.6 kcal/mol (298 K).", "Measured on SnSe (Pnma): formation enthalpy -94.1 kJ/mol (298 K).", "Measured on SnSe (Fm-3m): volume 27.27 Å³/atom (diffraction)."], "notes_on_the_results": {"notes": ["Through its 6 Se, Sn shares faces with 2 Sn, edges with 6 Sn, and corners with 12 Sn (Sn–Se–Sn 134°).", "The crystal lies 117 meV per atom above another structure of this formula, one from the Materials Project in space group Pnma. That structure has a formation energy of −0.478 eV per atom and 27.2 Å³ per atom, and is listed with 8 atoms in its primitive cell. On its own mesh of k-points, that structure's gap is 1.0 eV in r²SCAN+rVV10. The Materials Project or the COD lists a sample in that space group.", "No moments survive from a start with parallel spins.", "Its electrons could fill whole bands, but these overlap the next by at least 0.75 eV."], "on_the_method": {"known_error": "On compounds with a large volume per atom in our tests, it missed measured formation enthalpies by 0.06 eV per atom and volumes by 1.7% on average. Its competing phases and elements may have used any of our builds. Put on one zero, their energies agreed within 0.13 meV per atom in nine of ten, but about one magnetic run in fifty ended in another state."}}, "run_times": {"relaxation_and_ground_state": ["The learned potential PET-MAD, first guess at the structure, which DFT may not use (4 atoms): 7 s on 4 vCPUs (AMD EPYC).", "Our DFT code, r²SCAN+rVV10 single point, 3 runs (4 atoms): from 4 s (405 k-points, light settings) to 7 s (144 k-points, spin-polarised) on 4 vCPUs (Intel Xeon), summing to 17 s.", "Our DFT code, r²SCAN+rVV10 relaxation (4 atoms, 405 k-points, 6 steps): 11 s on 4 vCPUs (Intel Xeon).", "Our DFT code, r²SCAN+rVV10 relaxation (4 atoms, 2,304 k-points, 5 steps): 11 s on 16 vCPUs (Intel Xeon).", "Our DFT code, r²SCAN+rVV10 single point with band energies (4 atoms, 600 k-points, bands at 168 k-points): 8 s on 4 vCPUs (Intel Xeon).", "Our DFT code, r²SCAN+rVV10 single point with density of states (4 atoms, 1,568 k-points): 13 s on 4 vCPUs (Intel Xeon).", "Our DFT code, r²SCAN+rVV10+SOC single point with density of states (4 atoms, 1,568 k-points): 13 s on 16 vCPUs (Intel Xeon).", "Together these used 10 vCPU-minutes."]}}